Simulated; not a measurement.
{"material": "amorphous Si₂₂Se₆₈S₁₀", "family": "selector and phase-change alloys", "design": {"base": "Se", "second": "S", "second_percent": 10, "third": "Si", "third_percent": 22, "fourth": null, "fourth_percent": 0}, "nominal_atomic_percent": {"S": 10.0, "Se": 68.0, "Si": 22.0}, "method": "One cell of this glass, which learned potentials quenched from the melt and DFT then relaxed. One cell's values scatter about the glass's. The melts were cooled under a load, which was chosen to bring six trial glasses near their measured densities. So fast a quench leaves more disorder than a real glass has, and the composition may really crystallise or unmix. VASP then calculated the cells in r²SCAN+rVV10 at one k-point, without spin. A cell counts as relaxed if no force is over 0.15 eV/Å. A learned potential proposes how the ions follow a strain or a field, and directions in which it slides are pinned. That can leave one cell's modulus a fifth too high. The moduli are Voigt's averages, an upper bound. Neighbours are counted within 0.4 Å of the sum of their covalent radii but not across four-membered rings, and their means are over the atoms. The mean bond length averages each kind of bond's median. The formation energy is from the elements' crystals and molecules, whose runs had their own cutoff and k-meshes, with no correction. The electrons' responses are plain r²SCAN's. The spectrum is of independent electrons on a finer mesh, with the empty bands raised by HSE06's shift. Tauc's line is fitted where α is 100,000 to 400,000 per cm. The index is at 1550 nm, from that spectrum alone. The index leaves out the defects' absorption, below the Tauc gap or under 0.25 eV in r²SCAN. A nearly gapless cell's index can be a fifth from the others'.", "check_against_measurements": {"summary": "Against measurements on chalcogenide films and glasses, this method's mean error, and its root-mean-square error in a change, were: density 3% low and 4% (32 cases, and 1 with no value); Young's modulus 14% low and 20% (32 cases); index 7% high and 11% (18 cases); dielectric constant κ 4% high and 24% (8 cases, and 2 with no value); Tauc gap 22% low and 29% (27 cases). Over amorphous materials of all sorts, they were 1% high and 2% for 50 bond lengths, and 1% high and 13% for 53 coordination numbers. Between like materials the Tauc gap did no better than predicting no change. There were too few cases to judge dielectric constant κ. No formation energy or thermal conductivity was compared.", "properties": {"density": {"bar": "met", "least_change_taken_as_resolved": "10%"}, "Young's modulus": {"bar": "missed, with an error in a change of 20%, against a bar of 13% and 44% for predicting no change", "least_change_taken_as_resolved": "22%"}, "refractive index": {"bar": "missed, with an error in a change of 11%, against a bar of 3.5% and 22% for predicting no change", "least_change_taken_as_resolved": "13%"}, "mean bond length": {"bar": "missed, with an error in a change of 2.7% among films, against a bar of 2% and 22% for predicting no change", "least_change_taken_as_resolved": "4%"}, "mean coordination number": {"bar": "missed, with an error in a change of 13% (15% among films), against a bar of 10% and 69% for predicting no change", "least_change_taken_as_resolved": "17%"}}, "failed": {"Tauc gap, between like materials": "an error in a change of 29%, against a bar of 9% and 24% for predicting no change"}}, "atoms_in_the_cell": {"S": 10, "Se": 68, "Si": 22}, "density_g_per_cm3": 3.383, "youngs_modulus_gpa": 12.864, "mean_coordination": 2.44, "mean_bond_length_angstrom": 2.285, "formation_energy_ev_per_atom": -0.281, "static_dielectric_constant": 5.996, "refractive_index": 2.197, "tauc_gap_ev": 1.835, "bulk_modulus_gpa": 9.743, "shear_modulus_gpa": 5.025, "electronic_dielectric_constant": 4.877, "hse06_gap_between_levels_at_gamma_ev": 1.892, "failures": [], "structure_from_the_learned_potential": {"cubic_cell_side_angstrom": 14.495, "positions_angstrom": {"S": [[4.986, 12.195, 1.46], [1.768, 3.974, 2.87], [0.959, 0.955, 4.778], [1.56, 14.123, 12.835], [7.728, 11.395, 6.773], [5.242, 12.373, 8.601], [6.083, 8.874, 8.763], [12.935, 13.396, 3.191], [14.455, 11.209, 14.277], [3.379, 9.925, 10.889]], "Se": [[7.051, 4.896, 0.975], [6.324, 8.027, 5.122], [9.595, 2.414, 5.676], [13.924, 8.412, 9.678], [1.546, 14.07, 1.605], [12.683, 8.403, 7.722], [11.316, 13.734, 6.394], [5.163, 4.811, 3.761], [0.449, 5.338, 10.43], [10.227, 2.965, 0.058], [2.619, 10.117, 7.603], [4.594, 11.967, 4.991], [2.953, 2.253, 10.568], [10.874, 4.774, 2.756], [4.986, 5.656, 9.513], [11.074, 11.098, 1.376], [7.117, 1.011, 0.513], [0.256, 12.051, 6.184], [13.314, 2.253, 11.807], [9.324, 8.271, 14.056], [8.018, 6.474, 2.447], [2.615, 7.326, 4.517], [1.187, 10.24, 3.308], [5.731, 8.897, 0.309], [11.219, 10.889, 12.392], [5.722, 5.89, 5.797], [3.361, 5.277, 12.765], [11.346, 12.135, 8.211], [10.966, 1.287, 4.144], [11.212, 6.453, 4.385], [7.926, 11.887, 13.93], [2.358, 7.609, 0.764], [8.106, 11.067, 10.453], [3.165, 6.92, 8.707], [8.406, 13.381, 10.082], [4.122, 1.579, 13.524], [6.556, 3.154, 9.209], [1.247, 2.174, 8.762], [7.793, 13.511, 3.597], [10.761, 13.575, 9.893], [2.454, 3.974, 6.19], [8.58, 2.037, 9.152], [0.054, 4.646, 14.078], [9.331, 0.69, 0.173], [2.174, 13.2, 9.518], [9.562, 2.245, 11.327], [4.15, 3.787, 14.371], [12.184, 3.394, 8.713], [7.975, 10.1, 2.7], [7.736, 2.888, 4.33], [12.034, 10.426, 4.707], [12.638, 14.029, 14.047], [13.803, 7.874, 13.036], [4.86, 1.339, 9.736], [4.793, 0.829, 3.32], [14.402, 8.028, 6.121], [8.509, 4.338, 13.748], [13.468, 3.983, 5.295], [6.387, 0.443, 6.714], [14.258, 10.692, 10.249], [0.419, 13.739, 10.947], [6.237, 1.071, 12.75], [5.214, 6.299, 11.743], [9.549, 6.118, 6.031], [13.805, 7.083, 2.377], [13.507, 2.22, 1.895], [11.405, 5.46, 11.834], [8.474, 8.146, 6.191]], "Si": [[12.381, 11.754, 14.148], [11.517, 3.362, 10.908], [13.633, 5.728, 12.273], [6.785, 10.893, 8.638], [3.976, 9.002, 9.05], [7.751, 8.338, 1.222], [1.944, 10.92, 9.629], [6.745, 0.855, 4.512], [1.345, 8.029, 2.754], [0.981, 3.111, 4.688], [12.236, 3.108, 3.582], [0.289, 13.323, 14.327], [2.962, 5.073, 4.255], [12.777, 12.53, 5.162], [14.264, 10.071, 5.103], [0.264, 6.795, 0.317], [6.624, 10.881, 1.021], [9.761, 10.498, 14.102], [5.546, 13.156, 3.281], [14.139, 3.264, 9.917], [6.024, 12.694, 6.626], [14.427, 0.421, 2.983]]}}, "structure_relaxed_by_dft": {"cubic_cell_side_angstrom": 14.576, "positions_angstrom": {"S": [[5.083, 12.264, 1.47], [1.717, 4.0, 2.884], [0.958, 0.965, 4.773], [1.498, 14.321, 12.893], [7.784, 11.479, 6.848], [5.249, 12.467, 8.6], [6.068, 8.965, 8.781], [12.999, 13.467, 3.201], [14.526, 11.341, 14.32], [3.342, 9.926, 10.911]], "Se": [[7.191, 4.923, 0.907], [6.224, 7.973, 5.146], [9.648, 2.416, 5.718], [14.007, 8.469, 9.726], [1.505, 14.21, 1.584], [12.743, 8.427, 7.791], [11.352, 13.81, 6.414], [5.125, 4.749, 3.744], [0.507, 5.375, 10.49], [10.389, 2.9, 0.178], [2.586, 10.19, 7.638], [4.702, 12.041, 4.992], [3.049, 2.226, 10.645], [10.893, 4.778, 2.744], [4.934, 5.65, 9.608], [11.178, 11.163, 1.405], [7.225, 0.932, 0.53], [0.234, 12.122, 6.193], [13.395, 2.29, 11.847], [9.46, 8.279, 14.274], [8.0, 6.466, 2.51], [2.598, 7.329, 4.551], [1.172, 10.247, 3.341], [5.812, 8.919, 0.359], [11.256, 10.952, 12.495], [5.65, 5.822, 5.801], [3.304, 5.269, 12.904], [11.436, 12.209, 8.229], [10.988, 1.31, 4.143], [11.245, 6.469, 4.378], [8.011, 11.908, 14.059], [2.357, 7.602, 0.813], [8.054, 11.128, 10.541], [3.181, 6.956, 8.693], [8.483, 13.425, 10.205], [4.175, 1.627, 13.648], [6.693, 3.262, 9.165], [1.304, 2.171, 8.855], [7.884, 13.659, 3.587], [10.849, 13.579, 9.964], [2.382, 3.992, 6.212], [8.655, 2.043, 9.188], [14.569, 4.666, 14.151], [9.427, 0.658, 0.059], [2.225, 13.252, 9.647], [9.649, 2.301, 11.352], [4.125, 3.826, 14.531], [12.314, 3.421, 8.742], [8.03, 10.139, 2.772], [7.782, 2.951, 4.394], [12.085, 10.504, 4.749], [12.67, 14.129, 14.113], [13.961, 7.915, 13.081], [4.987, 1.47, 9.756], [4.857, 0.832, 3.331], [14.433, 8.086, 6.157], [8.804, 4.394, 13.899], [13.497, 4.001, 5.285], [6.511, 0.444, 6.74], [14.319, 10.751, 10.315], [0.413, 13.838, 10.997], [6.308, 1.201, 12.868], [5.131, 6.312, 11.836], [9.589, 6.172, 6.026], [13.853, 7.11, 2.363], [13.564, 2.231, 1.906], [11.514, 5.518, 11.852], [8.43, 8.155, 6.13]], "Si": [[12.445, 11.846, 14.229], [11.612, 3.415, 10.929], [13.738, 5.772, 12.317], [6.782, 10.984, 8.679], [3.955, 9.058, 9.057], [7.823, 8.358, 1.303], [1.925, 10.983, 9.682], [6.81, 0.897, 4.532], [1.319, 8.033, 2.793], [0.93, 3.12, 4.682], [12.264, 3.124, 3.577], [0.252, 13.457, 14.377], [2.936, 5.071, 4.272], [12.832, 12.623, 5.175], [14.311, 10.13, 5.13], [0.259, 6.816, 0.318], [6.702, 10.913, 1.067], [9.845, 10.523, 14.241], [5.643, 13.244, 3.285], [14.267, 3.302, 9.967], [6.092, 12.783, 6.659], [14.472, 0.429, 3.002]]}}, "run_times": ["melt and quench on a learned NEP in LAMMPS, and an anneal on PET-MAD-S 1.6, 6 runs (100 atoms): 788 to 1,282 s each on 4 vCPUs (AMD EPYC, Intel Xeon).", "r²SCAN+rVV10 relaxation in VASP, 6 runs (100 atoms): 530 to 3,357 s each on 16 vCPUs (AMD EPYC).", "r²SCAN response to a field in VASP, 4 runs (100 atoms): 2,093 to 3,296 s each on 16 vCPUs (AMD EPYC).", "r²SCAN+rVV10 force constants in VASP, 4 runs (100 atoms): 604 to 862 s each on 16 vCPUs (AMD EPYC).", "r²SCAN+rVV10 elastic constants in VASP, with no result, 2 runs: 1,270 to 1,525 s each on 16 vCPUs (AMD EPYC).", "HSE06 levels in VASP, 4 runs (100 atoms): 195 to 297 s each on 16 vCPUs (AMD EPYC).", "r²SCAN optical spectrum in VASP, 4 runs (100 atoms): 549 to 1,183 s each on 16 vCPUs (AMD EPYC, Intel Xeon).", "r²SCAN+rVV10 elastic constants in VASP, 4 runs (100 atoms): 845 to 1,813 s each on 16 vCPUs (AMD EPYC, Intel Xeon)."]}